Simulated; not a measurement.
{"formula": "C2H10Li2N2O8S2", "space_group": "C2/c", "property": "orbital make-up of the electronic states", "method": {"name": "r²SCAN+rVV10, with Löwdin's projections of the states", "program": "our DFT code", "known_error": "In our tests on 61 crystals, our DFT code and VASP agreed within 0.05 eV on a centre and 1 point on a share nine times in ten, but another choice of orbitals often changes a share by 10 to 60% of itself, and typically moves a centre by 0.1 eV, or by 0.3 for an early metal's d and 0.7 for a metal's p."}, "notes": ["Our DFT code projects the states on free atoms' orbitals, made orthogonal by Löwdin's method, and our own script averages over energy, so counts and shares are approximate.", "A shell's centre is the mean energy of the middle 80% of its filled states, over all its element's atoms, and its marks are the means around their 10% and 90% points. Its count includes its share of the bonds, so a formally empty shell has one too.", "What a shell has below the lowest energy that is counted, as in the 2s bands of N, O and F, is left out, so its count can be short.", "Energies are from the valence-band top, and states are counted down to −12 eV. A shell may have gaps between its marks, so its centre is a mean and needn't be a level. Weight in a distant band can pull a mark far out, and the centre too.", "The shares of the highest filled and the lowest empty state are means over any states that are degenerate with them. Those within 0.3 eV can differ, since a flatter band nearby can outweigh that state.", "The remaining notes are on the crystal's structure and ground state.", "The gap in r²SCAN+rVV10 is typically 20 to 30% too narrow, by our tests."], "caution": "Some of these results are doubtful; see the notes after them.", "values": {"filled_shells": {"C 2p": {"electrons_per_atom": 2.9, "centre_eV": -4.71, "lower_mark_eV": -8.2, "upper_mark_eV": -2.3}, "O 2p": {"electrons_per_atom": 5.0, "centre_eV": -2.5, "lower_mark_eV": -6.4, "upper_mark_eV": -0.2}, "N 2p": {"electrons_per_atom": 3.9, "centre_eV": -6.75, "lower_mark_eV": -8.8, "upper_mark_eV": -3.6}, "H 1s": {"electrons_per_atom": 0.6, "centre_eV": -5.82, "lower_mark_eV": -9.3, "upper_mark_eV": -2.6}, "S 3p": {"electrons_per_atom": 1.2, "centre_eV": -5.76, "lower_mark_eV": -6.4, "upper_mark_eV": -3.8}}, "shares_within_0.3_eV_of_the_valence_band_top_percent": {"O 2p": 97, "N 2p": 1, "C 2p": 1, "the rest": 1}, "shares_within_0.3_eV_of_the_conduction_band_bottom_percent": {"H 1s": 24, "C 2p": 9, "N 2p": 2, "O 2p": 2, "S 3p": 1, "the rest": 62}, "shares_of_the_highest_filled_state_percent": {"O 2p": 98, "N 2p": 1, "the rest": 1}, "shares_of_the_lowest_empty_state_percent": {"H 1s": 25, "C 2p": 8, "N 2p": 3, "O 2p": 2, "S 3p": 1, "the rest": 62}}, "structure": {"cell": {"a": 18.25, "b": 4.819, "c": 10.123, "beta": 99.85}, "sites": [["Li", "8f", 0.2469, 0.0544, 0.1494], ["C", "8f", 0.0127, 0.4904, 0.0753], ["O", "8f", 0.0883, 0.0312, 0.7872], ["O", "8f", 0.1592, 0.0262, 0.0133], ["O", "8f", 0.1639, 0.3658, 0.3674], ["O", "8f", 0.2234, 0.0637, 0.8225], ["N", "8f", 0.0948, 0.4855, 0.6068], ["H", "8f", -0.0024, 0.2912, 0.1148], ["H", "8f", 0.0111, 0.3424, 0.8726], ["H", "8f", 0.113, 0.2926, 0.5827], ["H", "8f", 0.1134, 0.4844, 0.2083], ["H", "8f", 0.1198, 0.3655, 0.0561], ["S", "8f", 0.1574, 0.0576, 0.3705]], "relaxed_in": "r²SCAN+rVV10", "starting_structure": "a measured one from the Crystallography Open Database"}, "ground_state": {"method": "r²SCAN+rVV10", "program": "our DFT code", "energy_above_hull_meV_per_atom": 52, "magnetic_order": "none"}, "notes_on_the_results": {"notes": ["The rest of the states lies in shells that aren't named, such as most elements' outer s, or in no orbital, as between the atoms. At the conduction-band bottom it is so large that the named shells are a poor description. Most metals' empty p shells aren't projected on, so their neighbours' counts and shares take in part of that weight."]}, "run_times": {"this_property": ["Our DFT code, r²SCAN+rVV10 single point with density of states (52 atoms, 108 k-points, 864-point k-mesh for the density of states): 2.1 min on 16 vCPUs (AMD EPYC)."]}}